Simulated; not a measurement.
{"formula": "Bi2In4S9", "space_group": "P-3c1", "property": "electronic permittivity and Born charges", "method": {"name": "HSE06 perturbation theory, with the ions held, on the structure from r²SCAN", "program": "dft", "known_error": "In our tests of HSE06 on 19 crystals without moments, the electronic permittivity was typically 2% from the measured one, and at worst 35% too low."}, "notes": ["The indices and the reflectance, at normal incidence, hold well below the gap and above the vibrations, and the polarisability is by Clausius and Mossotti's relation. A single permittivity is a mean over directions, and the single index and the reflectance follow from the mean electronic permittivity. The principal indices are listed lowest first, and the birefringence is their spread.", "Tensors have x along a and y in the plane of a and b, and a Born tensor is that of the atom at its site's listed position, with a row for each direction of the field. An element's sites are numbered in the structure's order.", "The structure's stability wasn't tested in HSE06.", "The values leave out spin–orbit coupling.", "The remaining notes are on the crystal's structure and ground state.", "Without spin–orbit coupling, the gap in r²SCAN of a compound of Pb, Bi or Po can be far wider than the real one, as it is in PbTe and Bi₂Te₃.", "With spin–orbit coupling a gap in r²SCAN is usually too narrow, so it needn't be nearer the real one than the gap without."], "caution": "Some of these results are doubtful; see the notes after them.", "values": {"electronic_permittivity": 8.71, "refractive_index": 2.95, "principal_refractive_indices": [2.918, 2.969, 2.969], "birefringence": 0.051, "reflectance_below_the_gap": 0.244, "electronic_polarisability_Å3_per_formula_unit": 62.0, "electronic_permittivity_tensor": [[8.81, 0, 0], [0, 8.81, 0], [0, 0, 8.51]], "born_charges_e": [{"site": "Bi", "mean": 5.22, "tensor": [[5.44, 0.22, 0], [-0.22, 5.44, 0], [0, 0, 4.77]]}, {"site": "In1", "mean": 4.22, "tensor": [[3.93, -0.22, 0], [0.22, 3.93, 0], [0, 0, 4.81]]}, {"site": "In2", "mean": 4.05, "tensor": [[4.22, -0.6, 0], [0.6, 4.22, 0], [0, 0, 3.69]]}, {"site": "S1", "mean": -3.07, "tensor": [[-3.92, 0, 0], [0, -2.37, 0.98], [0, 1.17, -2.93]]}, {"site": "S2", "mean": -2.96, "tensor": [[-2.54, 0.38, 0.85], [0.23, -3.38, -0.84], [1.09, -0.93, -2.96]]}]}, "structure": {"cell": {"a": 6.765, "c": 18.208}, "sites": [["Bi", "4c", 0, 0, 0.146], ["In", "4d", "1/3", "2/3", 0.0199], ["In", "4d", "1/3", "2/3", 0.3154], ["S", "6f", 0.32, 0, 0.25], ["S", "12g", 0.0343, 0.3829, 0.919]], "relaxed_in": "r²SCAN", "starting_structure": "a calculated one from the Alexandria database"}, "ground_state": {"method": "r²SCAN", "program": "dft", "energy_above_hull_meV_per_atom": 54, "magnetic_order": "none"}, "notes_on_the_results": {"notes": ["Those differ slightly, which adds to the error of any difference between the runs, and can by itself fail a check.", "The field's k-mesh was a little too coarse. So HSE06's response is corrected by two thirds of the change that r²SCAN shows from that mesh to a converged one, since HSE06's electronic permittivity changed by about that share in our tests. Uncorrected, the mean electronic permittivity is 8.44.", "The remaining notes are on the crystal's structure and ground state.", "Another structure of this formula, a measured one (COD 2107395) in space group P2_1/m, lies 48 meV per atom below the crystal.", "The ground state's band edges weren't searched for again with spin–orbit coupling, so its gap with that may be too wide."]}, "run_times": {"this_property": ["HSE06 single point (30 atoms, 9 k-points): 41 s on 16 vCPUs (Intel Xeon).", "HSE06 DFPT permittivity and Born charges with their ground state (30 atoms, 9 k-points): 11 min on 32 vCPUs (Intel Xeon).", "r²SCAN DFPT permittivity and Born charges with their ground state (30 atoms, 9 k-points): 2.0 min on 16 vCPUs (Intel Xeon).", "r²SCAN DFPT permittivity and Born charges with their ground state (30 atoms, 36 k-points, further k-points of its own for the field's response): 38 s on 16 vCPUs (AMD EPYC).", "Together these used 7.0 vCPU-hours."]}}